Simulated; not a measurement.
{"formula": "LaAuZn3", "space_group": "Cmcm", "property": "orbital make-up of the electronic states", "method": {"name": "r²SCAN, with Löwdin's projections of the states", "program": "our DFT code", "known_error": "In our tests on 61 crystals, our DFT code and VASP agreed within 0.05 eV on a centre and 1 point on a share nine times in ten, but another choice of orbitals often changes a share by 10 to 60% of itself, and typically moves a centre by 0.1 eV, or by 0.3 for an early metal's d and 0.7 for a metal's p."}, "notes": ["Our DFT code projects the states on free atoms' orbitals, made orthogonal by Löwdin's method, and our own script averages over energy, so counts and shares are approximate.", "A shell's centre is the mean energy of the middle 80% of its filled states, over all its element's atoms, and its marks are the means around their 10% and 90% points. Its count includes its share of the bonds, so a formally empty shell has one too.", "In our tests against measurement (in arXiv:1505.05245 and arXiv:2007.11150), r²SCAN put the d states of Zn and Cd 1.6 to 3.2 eV too high.", "Energies are from the Fermi level, and states are counted down to −12 eV, or −17 for La 5d and Zn 3d. A shell may have gaps between its marks, so its centre is a mean and needn't be a level. Weight in a distant band can pull a mark far out, and the centre too.", "Densities of states are of both spins, and are converged to about 5%, except beside narrow peaks and in dips. Those at the Fermi level are averaged over about 0.1 eV, so beside a steep edge they take in its tail.", "The d shell of La is wide enough to take in part of the neighbours' states, so its weight in the filled states and at the Fermi level can be too high.", "The f shell of La is empty in the free atom, so its count is mixed in from other states, and its weight in the filled states and at the Fermi level depends much on the projection.", "These states are calculated without spin–orbit coupling, which would split Au 5d."], "caution": "Some of these results are doubtful; see the notes after them.", "values": {"filled_shells": {"La 5d": {"electrons_per_atom": 2.6, "centre_eV": -2.09, "lower_mark_eV": -6.2, "upper_mark_eV": -0.1}, "La 4f": {"electrons_per_atom": 0.2, "centre_eV": -1.58, "lower_mark_eV": -5.5, "upper_mark_eV": -0.1}, "Au 5d": {"electrons_per_atom": 9.7, "centre_eV": -4.83, "lower_mark_eV": -6.3, "upper_mark_eV": -3.9}, "Zn 3d": {"electrons_per_atom": 10.0, "centre_eV": -7.32, "lower_mark_eV": -7.8, "upper_mark_eV": -6.7}}, "states_at_the_fermi_level_per_eV_per_atom": 0.79, "mean_states_per_eV_per_atom_in_ranges_from_the_fermi_level": {"−1.5 to 0 eV": 0.49, "−0.3 to 0 eV": 0.79, "0 to 0.3 eV": 0.58, "0 to 1.5 eV": 0.44}, "shares_at_the_fermi_level_percent": {"La 5d": 43, "La 4f": 4, "Au 5d": 2, "Zn 3d": 1, "the rest": 49}, "states_at_the_fermi_level_per_eV_per_atom_of_its_element": {"La 5d": 1.72, "La 4f": 0.15, "Au 5d": 0.095, "Zn 3d": 0.011}}, "structure": {"cell": {"a": 6.354, "b": 10.518, "c": 5.97}, "sites": [["La", "4c", 0, 0.2682, 0.25], ["Au", "4c", 0, 0.6113, 0.25], ["Zn", "4c", 0, 0.8543, 0.25], ["Zn", "8e", 0.2125, 0, 0]], "relaxed_in": "r²SCAN", "starting_structure": "a calculated one from the Alexandria database"}, "ground_state": {"method": "r²SCAN", "program": "our DFT code", "energy_above_hull_meV_per_atom": 11, "magnetic_order": "none"}, "notes_on_the_results": {"notes": ["Within 1.5 eV of the Fermi level the density of states, per eV and atom and averaged over about 0.1 eV, is highest (0.89) at −0.05 eV. It stays above half of that from −0.78 to +0.23 eV. Within 1.5 eV of the Fermi level it is lowest (0.32) at the lower end of that range.", "The rest of the states lies in shells that aren't named, such as most elements' outer s, or in no orbital, as between the atoms. At the Fermi level it is so large that the named shells are a poor description. Most metals' empty p shells aren't projected on, so their neighbours' counts and shares take in part of that weight."]}, "run_times": {"this_property": ["Our DFT code, r²SCAN single point with density of states (10 atoms, 294 k-points, 1,584-point k-mesh for the density of states): 30 s on 16 vCPUs (AMD EPYC)."]}}